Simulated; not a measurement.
{"formula": "Ba3CeTh2N6", "space_group": "C2/m", "property": "refractive index and optical absorption", "method": {"name": "r²SCAN by independent particles, moved to HSE06's gap, without excitons, local fields, phonons or spin–orbit coupling", "program": "dft", "known_error": "In our tests on 54 crystals with direct gaps over 1.2 eV, it missed the refractive index measured below the gap by 3% on average, while Abbe numbers were about a quarter too high, and absorption near the edge was often only half the measured."}, "notes": ["The onsets share the error of HSE06's gap. In our three tests on gaps that end in an empty f level, HSE06 without spin–orbit coupling lay 0 to 1.1 eV above the measured optical gap.", "Coordinates of k are in the reciprocal axes of the conventional cell.", "The remaining notes are on the crystal's structure and ground state.", "The ground state's two gaps alone don't show whether spin–orbit coupling has inverted the bands.", "With spin–orbit coupling a gap in r²SCAN is usually too narrow, unless the bands are inverted, so it needn't be nearer the real one than the gap without."], "caution": "Some of these results are doubtful; see the notes after them.", "values": {"refractive_index_at_long_wavelengths": 2.77, "electronic_permittivity": 7.66, "refractive_index_at_589_nm": 2.89, "refractive_index_at_589_nm_by_polarisation": {"nearly perpendicular to the ab plane": 2.8, "along b": 2.93, "at 3° from a": 2.94}, "birefringence_at_long_wavelengths": 0.085, "birefringence_at_589_nm": 0.144, "abbe_number": null, "onset_of_direct_absorption_at_1_per_μm_eV": 1.31, "onset_above_band_gap_eV": 0.27, "onset_of_direct_absorption_at_10_per_μm_eV": 1.89, "direct_absorption_at_589_nm_per_μm": 12, "efficiency_of_an_ideal_solar_cell_0.5_μm_thick_by_direct_absorption_percent": 24.3}, "structure": {"cell": {"a": 6.49, "b": 11.243, "c": 6.774, "beta": 108.59}, "sites": [["Ba", "2a", 0, 0, 0], ["Ba", "4g", 0, 0.3355, 0], ["Ce", "2d", 0, 0.5, 0.5], ["Th", "4h", 0, 0.1669, 0.5], ["N", "4i", 0.2349, 0, 0.6939], ["N", "8j", 0.2293, 0.3351, 0.6942]], "relaxed_in": "r²SCAN", "starting_structure": "a calculated one from the Alexandria database"}, "ground_state": {"method": "r²SCAN", "program": "dft", "energy_above_hull_meV_per_atom": 33, "magnetic_order": "none"}, "notes_on_the_results": {"notes": ["Every transition is moved up by 0.67 eV, which makes the least direct gap 1.04 eV, as in HSE06. That is also its band gap.", "The transition across r²SCAN's least direct gap, at the zone-boundary point k = (0, 1, 0), is forbidden or nearly so: its Kane energy 2|p|²/m is under 0.01 eV. No transition at that point up to 3.0 eV higher has a mean Kane energy of 1 eV.", "Some polarisation reaches 1 per μm at 1.30 eV, and at 1.48 eV all of them do, a spread of 0.18 eV. The first polarisation lies along b and the last perpendicular to the ab plane, 90° apart.", "Up to 8 eV, the mean ε₂, smoothed by 0.1 eV, has peaks of 4.7 at 3.0 eV, 4.5 at 4.5 eV and 6.5 at 6.7 eV.", "Light of 589 nm lies above the direct gap, so the index there is the real part of a complex one, which we haven't tested and which can change fast with the wavelength. The mean index doesn't rise from 656 nm to 486, where it is 2.95 and 2.89, so it has no Abbe number.", "Sunlight (AM1.5G) offers 46.2 mA/cm² above the band gap of 1.04 eV, of which a film 500 nm thick on a mirror, with no reflection at its front, absorbs 35.7. With only the radiative loss of a perfect absorber with that gap, a film's efficiency would be 24.3%. That is as uncertain as the absorption near the edge.", "The shift exceeds the gap that it corrects, so the strength of the absorption near the edge is uncertain. r²SCAN misplaces the f levels of Ce, so the transitions from or to them are unreliable.", "Spin–orbit coupling, which is left out, narrows the least direct gap by 0.23 eV, and may move the onsets by as much.", "The remaining notes are on the crystal's structure and ground state.", "In r²SCAN, a gap as narrow as this crystal's is often half the real one, or less."]}, "run_times": {"this_property": ["HSE06 single point with band energies (12 atoms, 80 k-points, bands at 3 k-points): 2.5 min on 16 vCPUs (Intel Xeon).", "r²SCAN single point with independent-particle optics (12 atoms, 160 k-points, 80-point k-mesh for the optics, 145 bands, k·p interpolation between the k-points): 66 s on 4 vCPUs (AMD EPYC).", "r²SCAN single point with independent-particle optics (12 atoms, 160 k-points, 1 k-point for the optics, 66 empty bands): 85 s on 4 vCPUs (Intel Xeon).", "Together these used 49 vCPU-minutes."]}}